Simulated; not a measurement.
{"formula": "Cu6AuZn5", "space_group": "Immm", "property": "orbital make-up of the electronic states", "method": {"name": "r²SCAN, with Löwdin's projections of the states", "program": "our DFT code", "known_error": "In our tests on 61 crystals, our DFT code and VASP agreed within 0.05 eV on a centre and 1 point on a share nine times in ten, but another choice of orbitals often changes a share by 10 to 60% of itself, and typically moves a centre by 0.1 eV, or by 0.3 for an early metal's d and 0.7 for a metal's p."}, "notes": ["Our DFT code projects the states on free atoms' orbitals, made orthogonal by Löwdin's method, and our own script averages over energy, so counts and shares are approximate.", "A shell's centre is the mean energy of the middle 80% of its filled states, over all its element's atoms, and its marks are the means around their 10% and 90% points. Its count includes its share of the bonds, so a formally empty shell has one too.", "In our tests against measurement (in arXiv:1505.05245 and arXiv:2007.11150), r²SCAN put the d states of Zn and Cd 1.6 to 3.2 eV too high.", "Energies are from the Fermi level, and states are counted down to −12 eV, or −17 for Zn 3d. A shell may have gaps between its marks, so its centre is a mean and needn't be a level. Weight in a distant band can pull a mark far out, and the centre too.", "Densities of states are of both spins, and are converged to about 5%, except beside narrow peaks and in dips. Those at the Fermi level are averaged over about 0.1 eV, so beside a steep edge they take in its tail.", "These states are calculated without spin–orbit coupling, which would split Au 5d."], "caution": "Some of these results are doubtful; see the notes after them.", "structure": {"cell": {"a": 3.949, "b": 6.564, "c": 11.859}, "sites": [["Cu", "4g", 0, 0.2716, 0], ["Cu", "8l", 0, 0.2382, 0.3296], ["Au", "2b", 0, 0.5, 0.5], ["Zn", "2c", 0.5, 0.5, 0], ["Zn", "4i", 0, 0, 0.1618], ["Zn", "4j", 0.5, 0, 0.3276]], "relaxed_in": "r²SCAN", "starting_structure": "a calculated one from the Alexandria database"}, "values": {"filled_shells": {"Cu 3d": {"electrons_per_atom": 9.8, "centre_eV": -3.26, "lower_mark_eV": -4.6, "upper_mark_eV": -2.4}, "Au 5d": {"electrons_per_atom": 9.7, "centre_eV": -5.22, "lower_mark_eV": -6.8, "upper_mark_eV": -2.8}, "Zn 3d": {"electrons_per_atom": 10.0, "centre_eV": -7.74, "lower_mark_eV": -8.1, "upper_mark_eV": -7.0}}, "states_at_the_fermi_level_per_eV_per_atom": 0.26, "mean_states_per_eV_per_atom_in_ranges_from_the_fermi_level": {"−1.5 to 0 eV": 0.31, "−0.3 to 0 eV": 0.26, "0 to 0.3 eV": 0.24, "0 to 1.5 eV": 0.21}, "shares_at_the_fermi_level_percent": {"Cu 3d": 15, "Au 5d": 2, "Zn 3d": 1, "the rest": 82}, "states_at_the_fermi_level_per_eV_per_atom_of_its_element": {"Cu 3d": 0.075, "Au 5d": 0.067, "Zn 3d": 0.007}}, "ground_state": {"method": "r²SCAN", "program": "our DFT code", "energy_above_hull_meV_per_atom": 13, "magnetic_order": "none"}, "notes_on_the_results": {"notes": ["Within 1.5 eV of the Fermi level the density of states, per eV and atom and averaged over about 0.1 eV, is highest (0.37) at the lower end of that range. Within 1.5 eV of the Fermi level it is lowest (0.17) at the upper end of that range.", "The rest of the states lies in shells that aren't named, such as most elements' outer s, or in no orbital, as between the atoms. At the Fermi level it is so large that the named shells are a poor description. Most metals' empty p shells aren't projected on, so their neighbours' counts and shares take in part of that weight."]}, "run_times": {"this_property": ["Our DFT code, r²SCAN single point with density of states (12 atoms, 10×10×10 k-mesh, 18×18×18 k-mesh for the density of states): 86 s on 16 vCPUs (AMD EPYC)."]}}